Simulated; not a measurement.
{"formula": "MoCl5", "space_group": "P-1", "property": "effective masses", "method": {"name": "r²SCAN+U+rVV10 without spin–orbit coupling or phonons, as the bare bands' conductivity masses, averaged over each edge's carriers at 300 K", "program": "The DFT code and BoltzTraP2 26.3.1"}, "notes": ["A carrier's mass is the harmonic mean over directions.", "The distance to the next band is the least at one k-point, among the states within 0.1 eV of the edge.", "A density-of-states mass is that of one band with both spins which would hold as many carriers.", "The moments are held in their order, which a real crystal may have lost at 300 K. Another order, even of nearly the same energy, can halve or double a heavy mass.", "These masses can depend strongly on the U, and with the same U two codes differed by a quarter in one of our tests. Real carriers in such a crystal may hop as small polarons, which are left out.", "Coordinates of k are in the reciprocal axes of the conventional cell.", "The remaining notes are on the crystal's structure and ground state.", "r²SCAN+U+rVV10 can choose the wrong magnetic order, or give one to a crystal that really has none."], "caution": "Some of these results are doubtful; see the notes after them.", "values": {"electron_mass_mₑ": 3.1, "electron_masses_by_direction_mₑ": {"at 16° from [1−10]": 1.5, "at 12° from [10−1]": 4.2, "at 26° from [111]": 13}, "electron_density_of_states_mass_mₑ": 3.9, "effective_density_of_conduction_states_at_300_K_per_cm3": 1.9e+20, "conduction_bottom_at": "near k = (0.02, 0.12, 0.27)", "distance_to_the_next_conduction_band_of_its_spin_eV": 0.0, "distance_to_the_conduction_bottom_of_the_other_spin_eV": 0.83, "hole_mass_mₑ": 3.8, "hole_masses_by_direction_mₑ": {"at 10° from [110]": 2.5, "at 7° from the normal to the ab plane": 3.3, "at 4° from [1−10]": 11}, "hole_density_of_states_mass_mₑ": 3.3, "effective_density_of_valence_states_at_300_K_per_cm3": 1.5e+20, "valence_top_at": "near k = (0.21, 0.3, 0.07)", "distance_to_the_next_valence_band_of_its_spin_eV": 0.22, "distance_to_the_valence_top_of_the_other_spin_eV": 0.83}, "structure": {"cell": {"a": 6.039, "b": 6.549, "c": 8.998, "alpha": 108.37, "beta": 90.77, "gamma": 115.96}, "sites": [["Mo", "2i", 0.1035, 0.2133, 0.2168], ["Cl", "2i", 0.0631, 0.8079, 0.5603], ["Cl", "2i", 0.1283, 0.6291, 0.8568], ["Cl", "2i", 0.2547, 0.1957, 0.9549], ["Cl", "2i", 0.301, 0.9953, 0.2385], ["Cl", "2i", 0.4398, 0.5807, 0.3429]], "relaxed_in": "r²SCAN+U+rVV10 (U = 2.7 eV on Mo)", "starting_structure": "a measured one from the Crystallography Open Database"}, "ground_state": {"method": "r²SCAN+U+rVV10", "program": "dft", "energy_above_hull_meV_per_atom": 0, "magnetic_order": "ferromagnetic", "kind_of_order_is_decided_in_this_method": false}, "notes_on_the_results": {"notes": ["The gap of these bands, 0.74 eV, is well under HSE06's, 1.28, so their edges may be other states than the real ones, or have other shapes.", "The remaining notes are on the crystal's structure and ground state.", "The magnetic order is undecided, since the lowest states are too close to rank with confidence.", "The gap depends on the order: in r²SCAN+U+rVV10 and on the same k-points, another state, with opposed spins and no net moment, has a gap that is 0.21 eV wider.", "A U works against bonds between atoms of Mo or W, and favours moments in their place. In this crystal, atoms of Mo or W have moments, and their polyhedra share edges or faces. Not all such neighbours really bond. But if these do, their moments, their couplings and the gap may be false, and a form with shorter bonds may be more stable.", "The gap in r²SCAN+U+rVV10 may be too narrow, but a U on Mo or W can also open a gap in a crystal that is really a metal."], "on_the_method": {"known_error": "We have no test on magnets or on crystals of molecules or on bands as narrow as its electrons' and holes', whose masses depend strongly on the functional and the U, and whose real carriers often hop as small polarons."}}, "run_times": {"this_property": ["r²SCAN+U+rVV10 single point with band energies, 6 runs (12 atoms, 144 k-points, spin-polarised): from 19 s (bands at 2 k-points) to 60 s (bands at 269 k-points) on 16 vCPUs (AMD EPYC), summing to 3.4 min.", "BoltzTraP2, band interpolation and Boltzmann transport (12 atoms, 6 bands, 598 irreducible k-points): 8 s on 4 vCPUs (AMD EPYC).", "Together these used 55 vCPU-minutes."]}}